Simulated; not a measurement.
{"formula": "MnPd9Sn2", "space_group": "P4/mmm", "property": "plasma frequency and Fermi velocity", "method": {"name": "r²SCAN", "program": "The DFT code and BoltzTraP2 26.3.1", "known_error": "In our tests on 28 metals, its plasma frequencies missed the measured ones by 13% in the median and were mostly too high, most of all in the magnets Fe and FeSn, at 1.7 and 2.6 times the measured."}, "notes": ["BoltzTraP2 interpolated the bands from 288 irreducible k-points. The sums over the Fermi surface are at 300 K, without spin–orbit coupling. The plasma frequency is Drude's, unscreened. All electrons are taken to have one mean free path λ, which isn't calculated. Correlations that make electrons heavier are left out.", "These are the figures of the magnetic order that is given, and can change much with that order.", "The remaining notes are on the crystal's structure and ground state.", "r²SCAN can give a metal moments that are too large, or that the real one lacks, and can choose the wrong order."], "structure": {"cell": {"a": 3.983, "c": 11.834}, "sites": [["Mn", "1a", 0, 0, 0], ["Pd", "1c", 0.5, 0.5, 0], ["Pd", "2e", 0, 0.5, 0.5], ["Pd", "2h", 0.5, 0.5, 0.3316], ["Pd", "4i", 0, 0.5, 0.162], ["Sn", "2g", 0, 0, 0.3291]], "relaxed_in": "r²SCAN", "starting_structure": "a calculated one from the Alexandria database"}, "values": {"plasma_frequency_eV": 3.43, "rms_fermi_velocity_1e5_m_per_s": 3.47, "resistivity_times_mean_free_path_1e-16_ohm_m2": 17.1, "lowest_plasma_frequency_eV": 3.3, "highest_plasma_frequency_eV": 3.49, "resistivity_times_mean_free_path_along_best_axis_1e-16_ohm_m2": 16.9, "resistivity_times_mean_free_path_along_worst_axis_1e-16_ohm_m2": 17.2, "spin_polarisation_of_current_percent": 17}, "ground_state": {"method": "r²SCAN", "program": "dft", "energy_above_hull_meV_per_atom": 14, "magnetic_order": "ferromagnetic"}, "notes_on_the_results": {"notes": ["The plasma frequency is 3.49 eV in the ab plane and 3.30 along c, with a root mean square of 3.43.", "The resistivity times λ is 17.2 × 10⁻¹⁶ Ω m² in the ab plane and 16.9 along c, with a harmonic mean of 17.1.", "The mean plasma frequency is 2.62 eV for the majority spin and 2.21 eV for the minority spin, which add in squares. In these sums the two spins have 0.27 and 0.32 states per eV and atom, with root-mean-square velocities of 3.91 and 3.05 × 10⁵ m/s. With one relaxation time, the current's spin polarisation is 17%, in favour of the majority spin."]}, "run_times": {"this_property": ["r²SCAN single point with band energies, 5 runs (12 atoms, 648 k-points, spin-polarised): from 22 s (bands at 50 k-points) to 65 s (bands at 320 k-points) on 16 vCPUs (AMD EPYC), summing to 3.6 min.", "BoltzTraP2, band interpolation and Boltzmann transport, 3 runs (12 atoms, 20 bands): from 8 s (50 irreducible k-points) to 10 s (126 irreducible k-points) on 4 vCPUs (AMD EPYC), summing to 27 s.", "Together these used 59 vCPU-minutes."]}}